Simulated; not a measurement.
{"formula": "Ba2TiO3F", "space_group": "P4/nmm", "property": "electric field gradients and quadrupole couplings", "method": {"name": "r²SCAN+U (U = 1.4 eV on Ti)", "program": "dft", "known_error": "In our tests on 74 crystals, none a known magnet or with a U, 83 quadrupole couplings lay typically 10% from the measured ones, but small ones can be far off, and in four salts with nearly degenerate d orbitals Fe's Mössbauer splittings were mostly 1.6 to 3 times too large."}, "notes": ["The gradients are for atoms at rest. Vzz is the tensor's principal value of largest size. A coupling is the size of eQVzz/h, for the isotope's tabulated quadrupole moment Q (Stone, IAEA, INDC(NDS)-0833, 2021). A site's number counts its element's sites in the structure's order.", "The gradients are those of the magnetic state, whose order, uneven filling of the orbitals or slight distortion can give a site a gradient or an asymmetry that the structure's symmetry forbids. Where it makes a site's atoms differ, the largest is given. An NQR line leaves out the hyperfine field of that order, which would split it.", "The remaining notes are on the crystal's structure and ground state.", "r²SCAN+U can choose the wrong magnetic order, or give one to a crystal that really has none.", "A U can give moments to a compound with one d electron that really has none, as it does the metal SrVO₃, and VO₂, whose ions really pair."], "caution": "The crystal's structure or ground state is in some doubt; see the notes after the results.", "values": {"sites": {"Ba1": {"Vzz_1e21_V_per_m2": -3.25, "asymmetry": 0.36, "isotope": "137Ba", "quadrupole_coupling_size_MHz": 18.6, "highest_NQR_line_MHz": 9.47}, "Ba2": {"Vzz_1e21_V_per_m2": -6.28, "asymmetry": 0.13, "isotope": "137Ba", "quadrupole_coupling_size_MHz": 35.8, "highest_NQR_line_MHz": 18.0}, "Ti": {"Vzz_1e21_V_per_m2": -7.69, "asymmetry": 0.55, "Vzz_axis": "at right angles to c", "isotope": "49Ti", "quadrupole_coupling_size_MHz": 45.9, "highest_NQR_line_MHz": 9.54}, "O1": {"Vzz_1e21_V_per_m2": -1.71, "asymmetry": 0.07, "isotope": "17O", "quadrupole_coupling_size_MHz": 1.06, "highest_NQR_line_MHz": 0.317}, "O2": {"Vzz_1e21_V_per_m2": 1.38, "asymmetry": 0.66, "isotope": "17O", "quadrupole_coupling_size_MHz": 0.852, "highest_NQR_line_MHz": 0.238}, "F": {"Vzz_1e21_V_per_m2": 0.65, "asymmetry": 0.28}}}, "structure": {"origin_choice": 2, "cell": {"a": 4.056, "c": 13.766}, "sites": [["Ba", "2c", 0.25, 0.25, 0.1017], ["Ba", "2c", 0.25, 0.25, 0.3787], ["Ti", "2c", 0.25, 0.25, 0.7638], ["O", "2c", 0.25, 0.25, 0.9083], ["O", "4f", 0.75, 0.25, 0.2544], ["F", "2c", 0.25, 0.25, 0.5798]], "relaxed_in": "r²SCAN+U (U = 1.4 eV on Ti)", "starting_structure": "a calculated one from the Open Quantum Materials Database"}, "ground_state": {"method": "r²SCAN+U", "program": "dft", "energy_above_hull_meV_per_atom": 38, "magnetic_order": "antiferromagnetic", "kind_of_order_is_decided_in_this_method": false}, "notes_on_the_results": {"notes": ["The remaining notes are on the crystal's structure and ground state.", "The lowest calculated mixture of competing phases rests on the fitted energy of Ti, with which that metal's compounds are usually off by 0.1 eV for each of its atoms, and seldom by over 0.3. Alloys and other metal-rich compounds of Ti are left out in r²SCAN+U, and one of them might lower the mixture.", "The magnetic order is undecided, since the lowest states are too close to rank with confidence.", "The gap depends on the order: in r²SCAN+U and on the same k-points, another state, with a net moment of 1.0 μB per formula unit, has a gap that is 0.63 eV narrower.", "The electrons with a U may settle in several states, and this is the lowest that a search found in this cell."]}, "run_times": {"this_property": ["r²SCAN+U single point with electric field gradients (28 atoms, 100 k-points, spin-polarised): 88 s on 16 vCPUs (AMD EPYC)."]}}